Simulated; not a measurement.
{"formula": "Sr(VO)2(AsO4)2", "space_group": "P2_12_12_1", "property": "altermagnetism and spin splitting", "method": {"name": "r²SCAN+U (U = 1 eV on V)", "program": "dft", "known_error": "Its classing of a given order agreed with a second analysis for all 137 antiferromagnets in our tests, and r²SCAN overstated the largest splitting by 40% in the one metal that we set against photoemission (Yang et al., arXiv:2405.12575)."}, "notes": ["These values belong to the calculated collinear order, which may well not be the real one, and another order would have others.", "In the calculated order, spins are parallel out to 4.91 Å, and opposed in all of the V1–V2 pairs at 5.21 Å and in none at 5.33 Å. An element's sites are numbered as they come in the structure. The real crystal's pattern can be another.", "The splittings leave out spin–orbit coupling, and are between each band and the same band of the other spin at its k-point. Bands are paired in order of energy, which understates a splitting where they cross.", "A mean splitting is over a k-mesh with points where symmetry allows no splitting, which in our tests made it typically 5% too low, and can hide most of a small one.", "The remaining notes are on the crystal's structure and ground state.", "r²SCAN+U can choose the wrong magnetic order, or give one to a crystal that really has none.", "A U can give moments to a compound with one d electron that really has none, as it does the metal SrVO₃, and VO₂, whose ions really pair."], "caution": "Some of these results are doubtful; see the notes after them.", "values": {"is_altermagnet": true, "largest_spin_moment_within_a_sphere_μB": 0.76, "wave_type": "d", "mean_splitting_in_the_top_1_eV_of_filled_states_eV": 0.0, "mean_splitting_in_the_bottom_1_eV_of_empty_states_eV": 0.0, "largest_splitting_in_those_filled_states_eV": 0.001, "is_clearly_below_other_sorts_of_order": false, "best_other_order_less_best_altermagnet_meV_per_magnetic_atom": 0.4}, "structure": {"cell": {"a": 4.909, "b": 12.552, "c": 12.735}, "sites": [["Sr", "4a", 0.2424, 0.0056, 0.2674], ["V", "4a", 0.004, 0.8473, 0.0066], ["V", "4a", 0.2241, 0.2427, 0.0971], ["As", "4a", 0.0447, 0.4675, 0.9983], ["As", "4a", 0.2371, 0.2619, 0.7193], ["O", "4a", 0.0197, 0.1868, 0.223], ["O", "4a", 0.0216, 0.2018, 0.8029], ["O", "4a", 0.0186, 0.7132, 0.4892], ["O", "4a", 0.095, 0.3943, 0.1096], ["O", "4a", 0.0912, 0.8988, 0.6042], ["O", "4a", 0.1032, 0.3653, 0.6506], ["O", "4a", 0.1712, 0.8463, 0.1465], ["O", "4a", 0.1701, 0.4802, 0.4475], ["O", "4a", 0.1777, 0.0583, 0.4554], ["O", "4a", 0.2405, 0.7311, 0.968]], "relaxed_in": "r²SCAN+U (U = 1 eV on V)", "starting_structure": "a calculated one from the Materials Project"}, "ground_state": {"method": "r²SCAN+U", "program": "dft", "energy_above_hull_meV_per_atom": 0, "magnetic_order": "antiferromagnetic", "kind_of_order_is_decided_in_this_method": false}, "notes_on_the_results": {"notes": ["It is an altermagnet, of d-wave type. No translation or inversion takes one spin's atoms to the other's, but a twofold screw rotation does. So the two spins' bands are split, with a sign that changes across two surfaces through Γ. Of the orders that were searched, the best that isn't an altermagnet lies within 0.5 meV per V of it, which is too close to rank. An order that alternates from cell to cell is no altermagnet. For each of the 7 distinct ways to double the cell, the one that is most like this order was also run, with no atom moved from this order's own relaxed structure. The lowest of those, which alternates across the (001) planes, lies within 0.5 meV per V of it, which is too close to rank. The energy that is given for the best other order counts the lowest of the doubled cells too.", "The remaining notes are on the crystal's structure and ground state.", "The magnetic order is undecided, since the lowest states are too close to rank with confidence.", "The gap depends on the order: in r²SCAN+U and on the same k-points, another state, with a net moment of 2.0 μB per formula unit, has a gap that is 0.07 eV narrower."]}, "run_times": {"this_property": ["r²SCAN+U single point, 8 runs (spin-polarised): from 1.8 min (60 atoms, 48 k-points) to 7.2 min (120 atoms, 24 k-points) on 16 vCPUs (AMD EPYC), summing to 36 min."]}}